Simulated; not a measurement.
{"formula": "Pd3Te", "space_group": "Fm-3m", "property": "optical response and colour of a metal", "method": {"name": "r²SCAN", "program": "dft", "known_error": "In our tests on 21 metals, its reflectance near 633 nm missed the measured one by 4 percentage points in the median, but by 19 to 28 in copper, TiN and AuAl₂, and in an earlier test by 38 in VN."}, "notes": ["The spectrum is that of independent particles, without local fields or spin–orbit coupling. The free electrons' damping isn't calculated, but taken as 0.1 eV. The transitions between bands are smeared by 0.1 eV, and their lifetimes, which would smooth peaks and dips, are left out.", "A reflectance is a flat surface's at normal incidence, and the colour is that of its mirror reflection in daylight. They and ε are means over polarisations. The film is free-standing and has that mean ε, and the sunlight is AM1.5G. The sphere is far smaller than the wavelength, and a value for a range is a mean over photon energy. The dip is the lowest clear local minimum from 390 to 750 nm, and its place is only rough.", "The lowest plasmon is taken as the first energy at which ε₁ rises through zero with an ε₂ under 2, or under 5 if that zero is sharp. The strongest peak of energy loss can lie far higher. Over 8 eV ε₁ often grazes zero, so the plasmon can be many eV wide, and another zero could have counted. Its energy hasn't been tested against measurement."], "caution": "The crystal's structure or ground state is in some doubt; see the notes after the results.", "structure": {"cell": {"a": 6.456}, "sites": [["Pd", "4a", 0, 0, 0], ["Pd", "8c", 0.25, 0.25, 0.25], ["Te", "4b", 0.5, 0.5, 0.5]], "relaxed_in": "r²SCAN", "starting_structure": "a calculated one from the Alexandria database"}, "values": {"unscreened_plasma_energy_of_free_electrons_eV": 5.88, "lowest_plasmon_eV": 16.5, "interband_onset_eV": null, "reflectance_percent": {"450 nm": 44, "550 nm": 58, "633 nm": 53, "650 nm": 53}, "permittivity_at_633_nm": {"ε1": -0.08, "ε2": 19}, "dip_in_reflectance": {"wavelength_nm": 430, "reflectance_percent": 40}, "interband_ε2": {"0.5 eV": 66, "0.75 eV": 31, "1 eV": 19, "1.25 eV": 14, "1.5 eV": 13, "2 eV": 19, "3 eV": 11, "5 eV": 5.4}, "plasmonic_quality_−ε1/ε2_at_633_nm": 0.0, "colour_CIELAB": {"L*": 79, "a*": -6, "b*": 10, "C*": 12}, "sunlight_absorbed_by_an_opaque_piece_percent": 39, "daylight_through_a_10_nm_film_percent": 25, "absorption_of_a_small_sphere_in_water_um2_per_um3": {"400 to 700 nm": 19, "700 to 1350 nm": 7.4}, "mean_interband_ε2_from_800_to_2500_nm": 24}, "ground_state": {"method": "r²SCAN", "program": "dft", "energy_above_hull_meV_per_atom": 60, "magnetic_order": "none"}, "notes_on_the_results": {"notes": ["The mean ε₁ first rises through zero at 1.68 eV, but with an ε₂ of 15 that is too damped to count as a plasmon. The lowest zero that is sharp, or has little loss, is the plasmon at 16.50 eV.", "Up to 8 eV, the mean ε₂ of the transitions between bands has local peaks of 88 at 0.4 eV, 19 at 2.0 eV, 14 at 3.2 eV and 7.4 at 6.5 eV. It is already over 1 at 0.3 eV, the lowest energy that is looked at, so no onset is given. A clear window, in which it stays under 1 just above the plasmon, is looked for only where the plasmon lies under 5 eV.", "Between 0.5 and 5 eV, a small sphere of it in water absorbs with its most prominent peak at 4.80 eV, where its cross-section for each volume is 71 μm² per μm³ and ε is −0.58 + 5.7i. The sphere's plasmon needs ε₁ near −3.5 and a small ε₂.", "The remaining notes are on the crystal's structure and ground state.", "Another structure of this formula, one from Alexandria in space group I-4, lies 24 meV per atom below the crystal."]}, "run_times": {"this_property": ["r²SCAN single point with independent-particle optics (4 atoms, 1,024 k-points, 36 empty bands): 2.4 min on 4 vCPUs (AMD EPYC)."]}}